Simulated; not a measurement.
{"formula": "RhIrGa4", "space_group": "I4_1/amd", "property": "electric field gradients and quadrupole couplings", "method": {"name": "r²SCAN", "program": "dft", "known_error": "In our tests on 74 crystals, 83 quadrupole couplings of various elements lay typically 10% from the measured ones, and within 25% four times in five, though small ones can be far off."}, "notes": ["Spin–orbit coupling is left out, which can move the gradients at and beside Ir. In our tests it moved some heavy elements' by next to nothing, and Bi's in Bi₂Se₃ by over half."], "caution": "Some of these results are doubtful; see the notes after them.", "values": {"sites": null}, "structure": {"origin_choice": 2, "cell": {"a": 5.86, "c": 11.723}, "sites": [["Rh", "4a", 0, 0.75, 0.125], ["Ir", "4b", 0, 0.25, 0.375], ["Ga", "16f", 0.2489, 0, 0]], "relaxed_in": "r²SCAN", "starting_structure": "a calculated one from the Alexandria database"}, "ground_state": {"method": "r²SCAN", "program": "dft", "energy_above_hull_meV_per_atom": 92, "magnetic_order": "none"}, "notes_on_the_results": {"notes": ["The gradients are for atoms at rest. Vzz is the tensor's principal value of largest size, in 10²¹ V/m², and η its asymmetry. C_Q is the size of eQVzz/h, for ¹⁹¹Ir, which has spin 3/2 and Q = +816 mb (Stone, IAEA, INDC(NDS)-0833, 2021). None is given as a value, since a gradient at Ir didn't settle.", "The gradient at Ir didn't settle, since its Vzz of about 0.00 changes by 0.44 on a coarser mesh of k-points.", "Vzz at other sites: Rh −0.18, Ga +1.23 (with η = 0.86, so of unsure sign). Vzz at Rh is unsure, since it changes much with the k-points.", "At another element's site that isn't called unsure, a coarser mesh of k-points may change the gradient by up to a quarter, or by 0.04 × 10²¹ V/m² where it is small."]}, "run_times": {"this_property": ["r²SCAN single point with electric field gradients (12 atoms, 972 k-points, 800 eV cutoff): 55 s on 16 vCPUs (Intel Xeon).", "r²SCAN single point with electric field gradients (12 atoms, 432 k-points, 800 eV cutoff): 83 s on 4 vCPUs (Intel Xeon).", "Together these used 20 vCPU-minutes."]}}